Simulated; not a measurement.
{"title": "the dangling bond of (*Si)₂(*SiCl)Si• taking F from HF, on Si(100)-(2×1), with one Cl on each dimer atom", "sort": "a dangling bond's halogenation", "process": "chemical etching, by neutral molecules or atoms in a vacuum, with no ions, light or solvent", "equation": "(*Si)₂(*SiCl)Si• + HF(g) → (*Si)₂(*SiCl)SiF + H(g)", "notation": "A star marks an atom that is bound to the rest of the solid, a dot a dangling bond, and (g) one molecule or atom in the gas.", "surface": "Si(100)-(2×1), with one Cl on each dimer atom. On the reacting Si atom, Cl was taken off, which leaves a dangling bond.", "molecules": ["HF, hydrogen fluoride"], "series": [{"series": "A dangling bond takes a halogen from a molecule (the surface: Si(100)-(2×1), with one Cl on each dimer atom; the site: 1; the atom's end groups: none; the atom's bonds to the solid: 3)", "what_changes": "the etchant", "here": "HF"}, {"series": "A dangling bond takes a halogen from a molecule (the etchant: HF; the atom's end groups: none; the atom's bonds to the solid: 3)", "what_changes": "the surface and its site", "here": "Si(100)-(2×1), with one Cl on each dimer atom; site 1; (*Si)₂(*SiCl)Si"}], "method": {"slab": "The slab was cut from the bulk crystal, with 7 atomic layers and an H-capped back. The lowest 2 layers and their H are held. For this record DFT relaxed all but the 32 held atoms of the slab's 79 (Si₅₆H₁₆Cl₇), in a periodic cell of 10.87 by 10.87 Å at 90° (1.18 nm²) that is 22.5 Å high. The cell's sides and the held atoms' places were set beforehand, with our DFT code, another plane-wave PAW code.", "dft": "Plane-wave PAW DFT in VASP 6.6.1, with a cutoff of 500 eV, a 2×2 mesh of k-points shifted from Γ by 0.5 and 0.5 of a step, Gaussian smearing of 0.01 eV and a dipole correction. Each gas is one molecule in a box, at the same cutoff. The PAW datasets are VASP's Cl_h, F_GW_new, H_GW and Si, whose projectors are applied in real space on slabs. Structures were converged on r²SCAN+rVV10's own forces, to 0.03 eV/Å unless a doubt says otherwise, by our optimiser, in which a learned potential only chooses the next point. Each energy is then a single point from a fresh start, with its total moment held at a whole number. Where a closed shell on a slab had orbitals that polarise easily, or a narrow gap, a start with opposed moments was tried too, and a triplet if that won, if the gap was narrow or, in r²SCAN+rVV10, if one atom had filled and empty levels close together. A molecule with a small gap was tried at other total moments. Other methods began from r²SCAN+rVV10's moments, and on a slab kept an open shell's total. The lowest state is given, and that search can miss a lower one. The values in HSE06-D3(BJ), rev-vdW-DF2 and RPBE are such single points on r²SCAN+rVV10's structures, and not those methods' own minima or saddles. RPBE has no dispersion term, so can put a state that dispersion binds, as it does a large adsorbed molecule, far too high. Short launches in RPBE start each run, seed its spins, and print the charges of r²SCAN+rVV10's orbitals, which they then hold still. Their energies and forces, of which VASP can warn, aren't used. HSE06's exact exchange is on VASP's coarser grid (PRECFOCK = Fast), which by an estimate puts about 1% of such cases off by 0.02 to 0.05 eV, or over 10% of a small value.", "search": "Paths were searched with the potential PET-MAD (PET-MAD-S 1.6, learned from r²SCAN without spin), with D3(BJ) added. From 1 choice of reacting atoms it relaxed 240 poses with the bonds half made, tried to climb from 2 of them to saddles, and drove the bonds from 78 other starts, and found 0 paths. A path, or another reaction altogether, may exist. Beside those counts, a second search from 20 new starts, with another learned potential, offered DFT no further path. The lowest product was also sought by a second search, from new starts.", "zero_point_terms": "They are harmonic, from the vibrations of 6 atoms at and around the reacting bonds, with all the others held. DFT's are from central differences of 0.03 Å, which soften the turning of an X–H, so that a free H₂'s or HF's reads up to about 200i cm⁻¹. "}, "known_errors": ["For five abstractions of H from silanes and germane by H or Br atoms in the gas, whose measured activation energies are 0.03 to 0.22 eV, r²SCAN+rVV10 and HSE06-D3(BJ) gave no barrier, and CCSD(T) on r²SCAN+rVV10's paths was 67% too low, so all missed our mark. These checks, and any counts of repeated searches, are from calculations in our DFT code, another code. The quickest 26 of 28 steps that were searched afresh in both codes had the same sort of outcome, though in one a search found only a part of the path. Their r²SCAN+rVV10 barriers and other energies differed by a mean 0.018 eV (under 2%), and by at most 0.05 eV but for two reaction energies (0.13 and 0.28 eV), whose searches probably found different products. The other 2 weren't compared.", "In a random 44 steps with a whole barrier, a harder search from another seed moved that by a mean 0.04 eV (3%), and lowered no highest saddle by over 0.05 eV, but in two it found only a barrier 0.3 or 0.5 eV (5 or 48%) higher. Of eight with a partial or stray path, it lowered one by 1.05 eV (75% of those barriers' mean). Of 11 with no barrier, it gave a saddle in one. ", "Energies are electronic ones, extrapolated to no smearing, with no zero-point, thermal or entropy terms and no spin–orbit coupling. They hold for this slab and coverage, and the slab's size wasn't varied for this case."], "doubts": ["Semilocal DFT spreads an unpaired electron too widely, which usually lowers a radical's barriers, and can remove them."], "reacting_bonds": {"mechanism_searched": "The reacting Si atom takes F from the molecule, whose rest leaves as a radical. Its taking H instead wasn't searched, and may be easier.", "where_the_product's_search_began": "directly", "bonds_to_form": ["Si49–F80"], "bonds_to_break": ["F80–H81"]}, "outcome": "No path for this step was found, so the barrier is unknown. The search ended thus: “The search with the potential found no path.” The product is the lowest that a separate search with the potential found, relaxed by DFT.", "values": [{"quantity": "barrier", "definition": "No path was found.", "eV": null}, {"quantity": "reaction energy", "definition": "The energy of the products apart less that of the reactants apart. It's negative where the step releases energy.", "eV": {"r²SCAN+rVV10": 0.2, "HSE06-D3(BJ)": 0.31, "rev-vdW-DF2": 0.36, "RPBE": 0.44}, "agreement": "The slab's 3 methods with dispersion agree on the sign, and span 0.16 eV, or 80% of r²SCAN+rVV10's value. RPBE, without dispersion, has the same sign as r²SCAN+rVV10.", "zero_point_term_to_add_eV": {"r²SCAN+rVV10": -0.17}}], "states": {"about": "All of these are r²SCAN+rVV10's, unless a key names another method. An atom's number is its place in the cell, and a bonded neighbour is any atom within about 1.3 times the sum of the covalent radii, which at a saddle can be a mere contact. Stiff vibrations are the harmonic ones above 1300 cm⁻¹, of the atoms around the reacting bonds alone. An atom's moment is that within its Voronoi cell. A slab's gap and edges are those of the whole thin slab at its k-points, surface states and underside included, so they aren't the material's own. Those points omit Γ, so they can overstate even the slab's gap, and serve only to compare states. Where a molecule has no bound empty level, its LUMO is a state of its box. The dipole is the whole cell's, and is positive where its positive end is on top. Bader's charges are left out where their basins were doubtful, and on a slab with covalent bonds between like atoms, where their signs can mislead. Hirshfeld's are on another scale, and are usually several times smaller. ", "in_order": [{"state": "the surface before the step", "is": "a minimum", "bonded_neighbours_Å": {"Si49": "Si41 2.34, Si48 2.34, Si52 2.40"}, "hirshfeld_charges_e": {"Si49": 0.04}, "moments_muB": {"cell": 1.0, "Si49": 0.67}, "gap_eV": {"r²SCAN+rVV10": 1.12, "HSE06-D3(BJ)": 1.48}, "band_edges_from_the_vacuum_eV": {"r²SCAN+rVV10": {"highest_filled": -6.04, "lowest_empty": -4.92}, "HSE06-D3(BJ)": {"highest_filled": -6.25, "lowest_empty": -4.78}}, "dipole_e_Å": -0.6}, {"state": "the arriving gas", "is": "a molecule of HF", "lengths_Å": {"F80–H81": 0.92}, "stiff_vibrations_per_cm": [4055], "bonded_neighbours_Å": {"F80": "H81 0.92", "H81": "F80 0.92"}, "hirshfeld_charges_e": {"F80": -0.22, "H81": 0.22}, "homo_lumo_gap_eV": {"r²SCAN+rVV10": 9.72, "HSE06-D3(BJ)": 10.73}}, {"state": "the surface after the step", "is": "a minimum", "lengths_Å": {"Si49–F80": 1.6}, "bonded_neighbours_Å": {"Si49": "F80 1.60, Si41 2.35, Si48 2.35, Si52 2.42", "F80": "Si49 1.60"}, "hirshfeld_charges_e": {"Si49": 0.18, "F80": -0.19}, "gap_eV": {"r²SCAN+rVV10": 1.5, "HSE06-D3(BJ)": 1.95}, "band_edges_from_the_vacuum_eV": {"r²SCAN+rVV10": {"highest_filled": -6.27, "lowest_empty": -4.77}, "HSE06-D3(BJ)": {"highest_filled": -6.59, "lowest_empty": -4.64}}, "dipole_e_Å": -0.68}, {"state": "the leaving gas", "is": "an atom of H", "bonded_neighbours_Å": {"H81": "none"}, "hirshfeld_charges_e": {"H81": 0.0}, "moments_muB": {"molecule": 1.0, "H81": 1.0}}]}, "structures": {"about": "Positions in Å of the reacting groups and the atoms that hold them, with the vacuum along +z. The minima and saddles are r²SCAN+rVV10's. The slab is periodic in its plane, so two bonded atoms may be printed a cell apart.", "the surface before the step": "Si41 4.14 6.73 13.71; Si48 1.42 4.01 13.72; Si49 3.23 4.92 14.89; Si52 4.93 3.22 14.93", "the surface after the step": "Si41 4.14 6.73 13.71; Si48 1.42 4.01 13.72; Si49 3.22 4.93 14.92; Si52 4.93 3.22 14.93; F80 2.83 5.32 16.43"}, "run_times": ["r²SCAN+rVV10 relaxation in VASP, with the learned potential PET-MAD choosing the steps (79 atoms): 850 s on 16 vCPUs (AMD EPYC).", "r²SCAN+rVV10 single point in VASP, after a rough start in RPBE, 4 runs (79 to 80 atoms): 386 to 617 s each on 32 vCPUs (AMD EPYC).", "search for the step's paths with the learned potential PET-MAD and D3(BJ), 2 runs (81 atoms): 947 to 2,966 s each on 16 vCPUs (AMD EPYC).", "starts for a second search with the learned potential PET-MAD and D3(BJ), 2 runs (81 atoms): 141 to 202 s each on 8 vCPUs (AMD EPYC, Intel Xeon).", "searches for saddles and their ends with a learned potential, and not DFT, 2 runs (81 atoms): 22 to 46 s each on one shared H100.", "search for the lowest product with the learned potential PET-MAD and D3(BJ) (81 atoms): 115 s on 16 vCPUs (AMD EPYC).", "r²SCAN+rVV10 relaxation in VASP, with the learned potential PET-MAD choosing the steps, 3 runs (79 to 80 atoms): 436 to 748 s each on 32 vCPUs (AMD EPYC, Intel Xeon).", "r²SCAN+rVV10 relaxation of a molecule in VASP, with the learned potential PET-MAD choosing the steps, 2 runs (1 to 2 atoms): 103 to 112 s each on 8 vCPUs (AMD EPYC).", "r²SCAN+rVV10 single point of a molecule in VASP, after a rough start in RPBE, 2 runs (1 to 2 atoms): 94 to 146 s each on 8 vCPUs (AMD EPYC).", "first guesses at the step's saddles with the learned potential PET-MAD and D3(BJ) (81 atoms): 262 s on 16 vCPUs (AMD EPYC).", "relaxations with a learned potential, and not DFT (80 atoms): 13 s on one shared H100.", "checks of the proposed structures with the learned potential PET-MAD and D3(BJ) (81 atoms): 15 s on 8 vCPUs (Intel Xeon).", "rev-vdW-DF2 single point of a molecule in VASP, after a rough start in RPBE, 2 runs (1 to 2 atoms): 34 to 72 s each on 8 vCPUs (AMD EPYC).", "RPBE single point of a molecule in VASP, after a rough start in RPBE, 2 runs (1 to 2 atoms): 20 to 32 s each on 8 vCPUs (AMD EPYC, Intel Xeon).", "HSE06-D3(BJ) single point of a molecule in VASP, after a rough start in RPBE, 2 runs (1 to 2 atoms): 30 to 55 s each on 8 vCPUs (AMD EPYC).", "rev-vdW-DF2 single point in VASP, after a rough start in RPBE, 2 runs (79 to 80 atoms): 290 to 430 s each on 16 vCPUs (AMD EPYC, Intel Xeon).", "RPBE single point in VASP, after a rough start in RPBE, 2 runs (79 to 80 atoms): 184 to 271 s each on 16 vCPUs (Intel Xeon).", "HSE06-D3(BJ) single point in VASP, after a rough start in RPBE, 2 runs (79 to 80 atoms): 886 to 1,654 s each on 32 vCPUs (Intel Xeon).", "r²SCAN+rVV10 force constants by finite differences in VASP, 2 runs (79 to 80 atoms): 2,570 to 2,963 s each on 32 vCPUs (AMD EPYC, Intel Xeon).", "r²SCAN+rVV10 force constants by finite differences in VASP, 2 runs (1 to 2 atoms): 263 to 307 s each on 8 vCPUs (AMD EPYC)."]}